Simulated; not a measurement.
{"formula": "CaAlO(BO3)", "space_group": "Ccc2", "property": "refractive index and optical absorption", "method": {"name": "r²SCAN by independent particles, moved to HSE06's gap, without excitons, local fields, phonons or spin–orbit coupling", "program": "dft", "known_error": "In our tests on 54 crystals with direct gaps over 1.2 eV, it missed the refractive index measured below the gap by 3% on average, while Abbe numbers were about a quarter too high, and absorption near the edge was often only half the measured."}, "notes": ["The onsets share the error of HSE06's gap. In our tests on 19 crystals other than halides to which it gave over 6 eV, HSE06 missed the measured gap, mostly an edge of absorption, by 0.65 eV on average, and was usually too narrow.", "The remaining notes are on the crystal's structure and ground state.", "The gap in r²SCAN is typically 20 to 30% too narrow, by our tests."], "values": {"refractive_index_at_long_wavelengths": 1.58, "electronic_permittivity": 2.49, "refractive_index_at_589_nm": 1.59, "refractive_index_at_589_nm_by_polarisation": {"along a": 1.59, "along b": 1.58, "along c": 1.61}, "birefringence_at_long_wavelengths": 0.031, "birefringence_at_589_nm": 0.032, "abbe_number": 68, "onset_of_direct_absorption_at_1_per_μm_eV": 7.0, "onset_above_band_gap_eV": 0.41, "onset_of_direct_absorption_at_10_per_μm_eV": 8.24, "direct_absorption_at_589_nm_per_μm": 0, "efficiency_of_an_ideal_solar_cell_0.5_μm_thick_by_direct_absorption_percent": 0.0}, "structure": {"cell": {"a": 8.264, "b": 15.223, "c": 5.75}, "sites": [["Ca", "8d", 0.1425, 0.0931, 0], ["Al", "8d", 0.0136, 0.2942, 0.2713], ["B", "8d", 0.2368, 0.3901, 0.5343], ["O", "8d", 0.0317, 0.2334, 0.018], ["O", "8d", 0.1308, 0.058, 0.5635], ["O", "8d", 0.1508, 0.3674, 0.7316], ["O", "8d", 0.1882, 0.3613, 0.3169]], "relaxed_in": "r²SCAN", "starting_structure": "a measured one from the Crystallography Open Database"}, "ground_state": {"method": "r²SCAN", "program": "dft", "energy_above_hull_meV_per_atom": 10, "magnetic_order": "none"}, "notes_on_the_results": {"notes": ["Every transition is moved up by 1.13 eV, which makes the least direct gap 6.59 eV, as in HSE06. That is also its band gap.", "The transition across r²SCAN's least direct gap, at Γ, is weak: its Kane energy 2|p|²/m is 0.21 eV, as a mean over polarisations (0.00 along a, 0.00 along b and 0.64 along c). The first transition at that point whose mean Kane energy is 1 eV or more lies 1.01 eV higher.", "Direct absorption that is under 1 per μm, but can still matter in a thick piece, begins at the least direct gap of 6.59 eV.", "Some polarisation reaches 1 per μm at 6.81 eV, and at 7.28 eV all of them do, a spread of 0.47 eV. By axis, it is first reached at 6.81 eV along a, 7.28 eV along b and 7.00 eV along c.", "Up to 14 eV, the mean ε₂, smoothed, has a peak of 3.3 at 10.5 eV."]}, "run_times": {"this_property": ["HSE06 single point (28 atoms, 24 k-points): 44 s on 16 vCPUs (AMD EPYC).", "r²SCAN single point with independent-particle optics, 2 runs (28 atoms, 48 k-points): 31 s (1 k-point for the optics, 71 empty bands) and 6.2 min (100 empty bands) on 4 vCPUs (AMD EPYC).", "Together these used 39 vCPU-minutes."]}}